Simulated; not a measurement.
{"formula": "C3H4KN3O4", "space_group": "C2/m", "property": "effective masses", "method": {"name": "r²SCAN+rVV10 without spin–orbit coupling or phonons, as the bare bands' conductivity masses, averaged over each edge's carriers at 300 K", "program": "The DFT code and BoltzTraP2 26.3.1"}, "notes": ["A carrier's mass is the harmonic mean over directions.", "The distance to the next band is the least at one k-point, among the states within 0.1 eV of the edge.", "A density-of-states mass gives the effective density of states at 300 K, and can lie under the conductivity mass where a band isn't parabolic.", "Values are capped at 50 mₑ. A heavier mass is only rough, and the interpolation's noise can make it far too light.", "Coordinates of k are in the reciprocal axes of the conventional cell.", "The remaining notes are on the crystal's structure and ground state.", "The gap in r²SCAN+rVV10 is typically 20 to 30% too narrow, by our tests."], "caution": "Some of these results are doubtful; see the notes after them.", "values": {"electron_mass_mₑ": 5.0, "electron_masses_by_direction_mₑ": {"at 25° from [101]": 2.1, "along [10−1]": 13, "along b": 16}, "electron_density_of_states_mass_mₑ": 5.7, "effective_density_of_conduction_states_at_300_K_per_cm3": 3.5e+20, "conduction_bottom_at": "zone-boundary point k = (0, 1, 0)", "distance_to_the_next_conduction_band_eV": 0.0, "hole_mass_mₑ": 31, "hole_masses_by_direction_mₑ": {"at 9° from [101]": 18, "at 16° from [10−1]": 42, "along b": "over 50"}, "hole_density_of_states_mass_mₑ": 18, "effective_density_of_valence_states_at_300_K_per_cm3": 1.9e+21, "valence_top_at": "zone-boundary point k = (0, 0, 0.5)", "distance_to_the_next_valence_band_eV": 0.0}, "structure": {"cell": {"a": 10.832, "b": 16.388, "c": 6.976, "beta": 102.85}, "sites": [["K", "4i", 0.0776, 0, 0.2456], ["K", "4i", 0.4199, 0, 0.2402], ["C", "4g", 0, 0.3193, 0], ["C", "4h", 0, 0.2993, 0.5], ["C", "8j", 0.1015, 0.1697, 0.5968], ["C", "8j", 0.1009, 0.1893, 0.101], ["O", "4g", 0, 0.3943, 0], ["O", "4h", 0, 0.3739, 0.5], ["O", "4i", 0.1923, 0, 0.942], ["O", "4i", 0.3056, 0, 0.5407], ["O", "8j", 0.1962, 0.1548, 0.202], ["O", "8j", 0.1995, 0.1351, 0.6915], ["N", "4g", 0, 0.1478, 0], ["N", "4h", 0, 0.1279, 0.5], ["N", "8j", 0.1004, 0.2742, 0.0961], ["N", "8j", 0.101, 0.254, 0.5959], ["H", "8j", 0.1799, 0.2863, 0.6711], ["H", "8j", 0.1774, 0.3062, 0.1744], ["H", "8j", 0.1978, 0.0476, 0.861], ["H", "8j", 0.2268, 0.4524, 0.4031]], "relaxed_in": "r²SCAN+rVV10", "starting_structure": "a measured one from the Crystallography Open Database"}, "ground_state": {"method": "r²SCAN+rVV10", "program": "dft", "energy_above_hull_meV_per_atom": 1, "magnetic_order": "none"}, "notes_on_the_results": {"notes": ["Holes, whose edge lies at the zone-boundary point k = (0, 0, 0.5): 17.7 mₑ at 9° from [101], 41.8 at 16° from [10−1] and 64 along b, with a harmonic mean of 31.2. Their density-of-states mass, with all bands and valleys, is 18.2 mₑ. At the edge's own wavevector, the next band lies 0.07 eV lower. Among the states within 0.1 eV of the edge, that vertical distance falls to zero."], "on_the_method": {"known_error": "We have no test on bands as narrow as its electrons' and holes', whose masses depend strongly on the functional, and whose real carriers often hop as small polarons."}}, "run_times": {"this_property": ["r²SCAN+rVV10 single point with band energies, 5 runs (60 atoms, 24 k-points): from 17 s (bands at 33 k-points) to 84 s (bands at 320 k-points) on 16 vCPUs (AMD EPYC), summing to 4.5 min.", "BoltzTraP2, band interpolation and Boltzmann transport (60 atoms, 11 bands, 484 irreducible k-points): 5 s on 4 vCPUs (AMD EPYC).", "Together these used 72 vCPU-minutes."]}}